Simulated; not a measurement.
{"formula": "CoBO3", "space_group": "R-3c", "property": "point defect", "of": {"defect": "Sm on Co's site"}, "method": {"name": "r²SCAN supercell at one k-point, searched from several starting structures in PBEsol, corrected for its size, and set against HSE06's band edges, with the 4f electrons of Sm held in the core, as many as Sm³⁺ has", "program": "VASP 6.6.1, with our DFT code for the band edges and the permittivity, and pydefect 0.10.1 for the correction", "known_error": "This sort of defect wasn't checked systematically, but donors' levels deeper than 0.1 eV were 0.4 eV from measured ones on average, and anion vacancies' 0.6 eV; any level at which the 4f shell of Sm gains or loses an electron is missing, and so is any charge that needs one; formation energies were 0.5 eV off for Schottky and Frenkel pairs, nearly all in halides, and a like calculation of neutral oxygen vacancies was 0.8 eV off."}, "notes": ["The 4f electrons of Sm are held in the core, so any band edge, level or trapping that they would bring is left out.", "The remaining notes are on the crystal's structure and ground state.", "The gap in r²SCAN is typically 20 to 30% too narrow, by our tests."], "caution": "Some of these results are doubtful; see the notes after them.", "structure": {"cell": {"a": 4.448, "c": 13.652}, "sites": [["Co", "6b", 0, 0, 0], ["B", "6a", 0, 0, 0.25], ["O", "18e", 0.3086, 0, 0.25]], "relaxed_in": "r²SCAN", "starting_structure": "a calculated one from the Open Quantum Materials Database"}, "values": {"host_band_gap_eV": 3.27, "stable_charges": [0], "transition_levels": [], "formation_energy_with_fermi_level_at_valence_band_top_eV": {"0": 3.55}, "formation_energy_with_fermi_level_in_mid_gap_eV": 3.55, "growth_for_these_energies": {"chemical_potentials_from_elements_at_0_K_eV": {"Sm": -9.61, "Co": -2.14}, "in_equilibrium_with": ["the phases into which the crystal would decompose, in its place", "solid B₂O₃ from the Materials Project", "solid Co₂O₃ (structure by analogy)", "solid Co₃O₄ from the Materials Project", "solid SmB₃O₆ from the Materials Project"]}}, "ground_state": {"method": "r²SCAN", "program": "our DFT code", "energy_above_hull_meV_per_atom": 42, "magnetic_order": "none"}, "notes_on_the_results": {"notes": ["Charges from +2 to −2 were calculated, in a supercell of 110 atoms whose images lie 9.5 Å apart. There, at one mean-value k-point, away from Γ, VASP relaxed 14 defect structures with PBEsol, and then, with r²SCAN, the best at each charge that the defect held. A relaxation stops, often at its first step in the second functional, once it is predicted to gain under 4 meV more in the first or 8 meV in the second, and that gain is counted. One that runs out of steps may have up to 50 meV left. The size correction (after Kumagai and Oba) uses a static permittivity of 8.8.", "Aligned by the mean electrostatic potential, HSE06's valence-band top lies 1.38 eV below r²SCAN's, and its conduction-band bottom 0.75 eV above r²SCAN's, whose gap is 1.14 eV with the supercell's settings. Unless it is said below, a deep level stays put while those edges move, so its depth changes by that edge's shift.", "The defect is neutral at every Fermi level, with no level in the gap.", "At a charge of 0, it has 6 O at 2.21 Å, where Co had 6 O at 1.92 Å.", "By these energies the crystal can't form from O₂ at 1000 K and 1 bar (−1.10 eV for O), so, of the growths that its competing phases allow, the one that needs the least of that gas is taken, whether or not it is the best. These energies put the crystal 42 meV per atom above its competing phases of other formulas, so it is taken as level with them, which narrows the chemical potentials' range or fixes them.", "The supercell's shape and volume were held, and the strain around this Sm reaches its images, so the formation energies may be too high or too low.", "An electron that might trap itself beside it wasn't sought. Only the nearest neighbours are listed, so longer bonds may be left out. The host's Co may turn high-spin beside a defect, which wasn't sought, so lower states may have been missed. HSE06 may make the gap of a non-magnetic compound of Co far too wide, as it does pyrite's by over 1 eV, so levels may lie nearer one edge or both than is given. The edges' error also passes into the formation energies of charged states, and of those with a shallow or localised carrier."]}, "run_times": {"this_property": ["Our DFT code, r²SCAN single point (10 atoms, 100 k-points): 5 s on 4 vCPUs (Intel Xeon).", "Our DFT code, HSE06 single point with band energies (10 atoms, 200 k-points, bands at 2 k-points): 50 s on 16 vCPUs (Intel Xeon).", "Our DFT code, r²SCAN single point with band energies (10 atoms, 245 k-points, bands at 4 k-points): 5 s on 4 vCPUs (Intel Xeon).", "Our DFT code, r²SCAN DFPT Γ-point phonons, permittivity and Born charges with their ground state (10 atoms, 320 k-points, further k-points of its own for the field's response): 26 s on 16 vCPUs (Intel Xeon).", "pydefect, finite-size charge corrections, 11 runs: 2 to 3 s each on 4 vCPUs (AMD EPYC), summing to 29 s.", "Its runs, timed or not, include those on the perfect crystal, and any on an element, but not those behind its hull of competing phases."]}}